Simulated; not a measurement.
{"formula": "AgMnScCl6", "space_group": "P-31c", "property": "band gap", "method": {"name": "HSE06, without phonons or spin–orbit coupling", "program": "dft"}, "notes": ["HSE06's band edges were sought on its k-mesh, at points where the ground state's bands lie at or near their edges, and where its own levels pointed to a narrower gap. So a place that symmetry doesn't fix is usually taken from those bands, and is only rough.", "Excitations within a partly filled d shell can absorb light far below this gap.", "Coordinates of k are in the reciprocal axes of the conventional cell.", "The remaining notes are on the crystal's structure and ground state.", "r²SCAN+U can choose the wrong magnetic order, or give one to a crystal that really has none."], "values": {"band_gap_eV": 4.1, "gap_type": "indirect, but nearly direct", "valence_top_at": "near k = (0.33, 0.33, 0.32)", "conduction_bottom_at": "near k = (0.33, 0.33, 0.43)", "least_direct_gap_eV": 4.11, "least_direct_gap_at": "near k = (0.33, 0.33, 0.37)", "sizes_of_the_largest_moments_within_atomic_spheres_μB": {"Mn": 4.5}}, "structure": {"cell": {"a": 6.434, "c": 11.98}, "sites": [["Ag", "2b", 0, 0, 0], ["Mn", "2c", "1/3", "2/3", 0.25], ["Sc", "2d", "2/3", "1/3", 0.25], ["Cl", "12i", 0.0055, 0.3567, 0.6316]], "relaxed_in": "r²SCAN+U (U = 1.7 eV on Mn)", "starting_structure": "a calculated one from the Alexandria database"}, "ground_state": {"method": "r²SCAN+U", "program": "dft", "energy_above_hull_meV_per_atom": 3, "band_gap_eV": 2.98, "magnetic_order": "antiferromagnetic"}, "notes_on_the_results": {"notes": ["At their nearest, the two edges' k-points lie 0.06 Å⁻¹ apart."], "on_the_method": {"known_error": "We have no test on such salts of divalent manganese, and in our tests on ten ionic halides without moments, to which it gave 4 to 6 eV, HSE06 was 1.1 to 2.6 eV narrower than the measured band gap."}}, "run_times": {"this_property": ["HSE06 single point with band energies (18 atoms, 32 k-points, bands at 3 k-points, spin-polarised): 1.9 min on 16 vCPUs (Intel Xeon)."]}}